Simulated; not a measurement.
{"formula": "W3RuIr2", "space_group": "P4/mmm", "property": "Bader charges", "method": {"name": "r²SCAN, with Bader's analysis of the density", "program": "our DFT code", "known_error": "In our tests on over 100 crystals, our DFT code's and VASP's mean charges of an element differed by 0.01 e in the median, and by about 0.3 e at most, in perchlorates, where our DFT code's match a calculation with all the electrons."}, "notes": ["Sites are numbered by element in the order of the structure's list, and are given only where an element's atoms differ by 0.05 e or more.", "A Bader charge is not an oxidation state: in a salt it's usually smaller, and in an alloy it also counts how the atoms share the space.", "Our own script averages the atoms' charges, and gives any maximum of the density on a bond between two like atoms of a non-metal or metalloid to those atoms.", "Electrons between the atoms, as in an electride, count as an atom's unless the density has a maximum there.", "The values leave out spin–orbit coupling."], "structure": {"cell": {"a": 2.766, "c": 11.639}, "sites": [["W", "1a", 0, 0, 0], ["W", "2g", 0, 0, 0.336], ["Ru", "1d", 0.5, 0.5, 0.5], ["Ir", "2h", 0.5, 0.5, 0.166]], "relaxed_in": "r²SCAN", "starting_structure": "a calculated one from the Alexandria database"}, "values": {"mean_charges_e": {"W": 0.8, "Ru": -0.6, "Ir": -0.91}, "charges_of_unlike_sites_e": {"W1": 0.93, "W2": 0.74}, "mean_basin_volumes_Å3": {"W": 13.5, "Ru": 15.2, "Ir": 16.8}}, "ground_state": {"method": "r²SCAN", "program": "our DFT code", "energy_above_hull_meV_per_atom": 70, "magnetic_order": "none"}, "run_times": {"this_property": ["Our DFT code, r²SCAN single point with Bader charges (6 atoms, 972 k-points): 23 s on 4 vCPUs (AMD EPYC)."]}}